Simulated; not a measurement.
{"formula": "Ni3Pt2", "space_group": "P-1", "property": "orbital make-up of the electronic states", "method": {"name": "r²SCAN, with Löwdin's projections of the states", "program": "our DFT code", "known_error": "In our tests on 61 crystals, our DFT code and VASP agreed within 0.05 eV on a centre and 1 point on a share nine times in ten, but another choice of orbitals often changes a share by 10 to 60% of itself, and typically moves a centre by 0.1 eV, or by 0.3 for an early metal's d and 0.7 for a metal's p."}, "notes": ["Our DFT code projects the states on free atoms' orbitals, made orthogonal by Löwdin's method, and our own script averages over energy, so counts and shares are approximate.", "A shell's centre is the mean energy of the middle 80% of its filled states, over all its element's atoms, and its marks are the means around their 10% and 90% points. Its count includes its share of the bonds, so a formally empty shell has one too.", "Energies are from the Fermi level, and states are counted down to −12 eV. A shell may have gaps between its marks, so its centre is a mean and needn't be a level. Weight in a distant band can pull a mark far out, and the centre too.", "Densities of states are of both spins, and are converged to about 5%, except beside narrow peaks and in dips. Those at the Fermi level are averaged over about 0.1 eV, so beside a steep edge they take in its tail.", "The rest of the states lies in shells that aren't named, such as most elements' outer s, or in no orbital, as between the atoms. Most metals' empty p shells aren't projected on, so their neighbours' counts and shares take in part of that weight.", "These states are calculated without spin–orbit coupling, which would split Pt 5d.", "The remaining notes are on the crystal's structure and ground state.", "r²SCAN can give a metal moments that are too large, or that the real one lacks, and can choose the wrong order."], "structure": {"cell": {"a": 4.533, "b": 5.306, "c": 5.814, "alpha": 103.12, "beta": 96.97, "gamma": 107.3}, "sites": [["Ni", "2i", 0.1039, 0.4534, 0.2135], ["Ni", "2i", 0.2972, 0.8349, 0.5958], ["Ni", "2i", 0.3041, 0.3597, 0.5976], ["Pt", "2i", 0.1014, 0.9562, 0.2239], ["Pt", "2i", 0.4862, 0.7415, 0.9961]], "relaxed_in": "r²SCAN", "starting_structure": "a calculated one from the Alexandria database"}, "values": {"filled_shells": {"Ni 3d": {"electrons_per_atom": 8.7, "centre_eV": -2.23, "lower_mark_eV": -4.4, "upper_mark_eV": -0.7}, "Pt 5d": {"electrons_per_atom": 9.0, "centre_eV": -3.78, "lower_mark_eV": -6.1, "upper_mark_eV": -1.0}}, "states_at_the_fermi_level_per_eV_per_atom": 0.91, "mean_states_per_eV_per_atom_in_ranges_from_the_fermi_level": {"−1.5 to 0 eV": 1.57, "−0.3 to 0 eV": 0.88, "0 to 0.3 eV": 1.01, "0 to 1.5 eV": 0.64}, "shares_at_the_fermi_level_percent": {"Ni 3d": 67, "Pt 5d": 24, "the rest": 10}, "states_at_the_fermi_level_per_eV_per_atom_of_its_element": {"Ni 3d": 1.01, "Pt 5d": 0.54}}, "ground_state": {"method": "r²SCAN", "program": "our DFT code", "energy_above_hull_meV_per_atom": 39, "magnetic_order": "ferromagnetic"}, "notes_on_the_results": {"notes": ["Within 1.5 eV of the Fermi level the density of states, per eV and atom and averaged over about 0.1 eV, is highest (2.30) at −1.35 eV. Within 1.5 eV of the Fermi level it is lowest (0.28) at the upper end of that range."]}, "run_times": {"this_property": ["Our DFT code, r²SCAN single point with density of states (10 atoms, 441 k-points, 2,688-point k-mesh for the density of states, spin-polarised): 4.1 min on 16 vCPUs (AMD EPYC)."]}}